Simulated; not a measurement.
{"material": "amorphous Mg₀.₇Y₀.₃O₁.₁₅ on 4H-SiC", "family": "amorphous insulators on GaN and silicon carbide", "design": {"channel": "4H-SiC", "host": "Mg", "guest": "Y", "share": 0.3, "nitrogen": 0}, "what": "one periodic stack of amorphous Mg₀.₇Y₀.₃O₁.₁₅ and 4H-SiC(0001), with two interfaces", "formula": "Mg37Y16C120H24O73Si120", "method": "Quenched from the melt with the learned potential PET-MAD, and partly relaxed in r²SCAN with the channel's inner planes held. The barriers use this stack's line-up, HSE06 edges for the channel, and dielectric-dependent PBE0 edges for the vibrating glass. The channel is two mirrored halves, whose backs are capped with hydrogen and face each other across a gap.", "check_against_measurements": {"summary": "Barriers for holes were compared with 18 photoemission values from three groups, mostly of simple oxides on GaN. A change of insulator within one group's values was 0.63 eV off, against 1.03 eV for predicting no change, but among the metal oxides alone it was hardly better than predicting no change. Barriers for electrons failed the same check (1.6 eV off, no better than no change), and oxynitrides, the interface's own dipole and the other properties are unchecked.", "properties": {"barrier for holes": {"bar": "missed, with an error in a change of 0.63 eV, where 0.5 was allowed and predicting no change gives 1.03", "least_change_taken_as_resolved": "0.65 eV"}}, "failed": {"barrier for electrons": "an error in a change of 1.63 eV, against a bar of 0.50 and 1.60 for predicting no change"}}, "known_limit": "Against 12 measured cases on GaN and SiC, ten of this method's conduction edges were within about 0.8 eV, as often high as low. MgO's was about 3 eV too low, and that of an oxide of Al and Ti 1.5 eV too high. So a change in the barrier for electrons between insulators was no better than predicting none.", "caveats": ["By our own rule, a cell is partly crystallised if its cations' strongest Bragg peak is over half a perfect crystal's. Glassy ones have 0.15 to 0.4 of it, and some lie between.", "The hybrid's gaps of these glasses can miss those of real films by about 2 eV either way. Silica's is 9.9 eV against a measured 8.9 (Afanas'ev and Stesmans, 2000), and MgO's barriers on GaN are 2.3 eV for holes and 0.1 for electrons, against a measured 1.2 and 2.8 (Supardan and colleagues, 2019)."], "why_null": "On GaN, this method put the conduction edge about 3 eV too low for MgO, and 1.5 eV too high for an oxide of Al and Ti, so it gives no barrier for electrons for insulators like those.", "quench_ps": 13.8, "partly_crystallised": false, "strongest_bragg_peak_of_the_cations": 0.447, "barriers_ev": {"electrons": null, "holes": 2.273}, "r2scan_gap_at_one_k_point_ev": 2.844, "largest_force_left_ev_angstrom": 0.094, "structure_from_learned_potential": {"lattice_angstrom": [[9.228, 5.328, 0.0], [-9.228, 5.328, 0.0], [0.0, 0.0, 45.698]], "sites_fractional": [["Si", 0.9963, 0.4975, 0.6011], ["Si", 0.1657, 0.8323, 0.601], ["Si", 0.9972, 0.9975, 0.5991], ["Si", 0.1633, 0.3341, 0.5999], ["Si", 0.333, 0.6722, 0.6012], ["Si", 0.3269, 0.1623, 0.5991], ["Si", 0.4977, 0.4959, 0.5999], ["Si", 0.6645, 0.827, 0.5995], ["Si", 0.5021, 0.0025, 0.5991], ["Si", 0.664, 0.3281, 0.5996], ["Si", 0.8293, 0.6579, 0.5991], ["Si", 0.8332, 0.1636, 0.5996], ["C", 0.1641, 0.6655, 0.5871], ["C", 0.3314, 0.9975, 0.5862], ["C", 0.1627, 0.1662, 0.5858], ["C", 0.3324, 0.5017, 0.5873], ["C", 0.5002, 0.8336, 0.5863], ["C", 0.4969, 0.3293, 0.5863], ["C", 0.6643, 0.661, 0.5857], ["C", 0.8308, 0.9963, 0.586], ["C", 0.6683, 0.166, 0.5855], ["C", 0.8304, 0.4947, 0.5857], ["C", 0.9977, 0.8296, 0.5868], ["C", 0.9979, 0.3324, 0.5862], ["Si", 0.1662, 0.6665, 0.5452], ["Si", 0.3327, 0.9992, 0.5447], ["Si", 0.1658, 0.1668, 0.5445], ["Si", 0.3331, 0.5006, 0.5451], ["Si", 0.4998, 0.8332, 0.5448], ["Si", 0.4996, 0.3328, 0.5447], ["Si", 0.6661, 0.6655, 0.5445], ["Si", 0.8328, 0.9995, 0.5445], ["Si", 0.6672, 0.1668, 0.5444], ["Si", 0.8329, 0.4989, 0.5445], ["Si", 0.9997, 0.8326, 0.5448], ["Si", 0.9995, 0.3333, 0.5448], ["C", 0.1667, 0.5, 0.5309], ["C", 0.3333, 0.8333, 0.5309], ["C", 0.1667, 1.0, 0.5309], ["C", 0.3333, 0.3333, 0.5309], ["C", 0.5, 0.6667, 0.5309], ["C", 0.5, 0.1667, 0.5309], ["C", 0.6667, 0.5, 0.5309], ["C", 0.8333, 0.8333, 0.5309], ["C", 0.6667, 1.0, 0.5309], ["C", 0.8333, 0.3333, 0.5309], ["C", 0.0, 0.6667, 0.5309], ["C", 0.0, 0.1667, 0.5309], ["Si", 0.1667, 0.5, 0.4895], ["Si", 0.3333, 0.8333, 0.4895], ["Si", 0.1667, 1.0, 0.4895], ["Si", 0.3333, 0.3333, 0.4895], ["Si", 0.5, 0.6667, 0.4895], ["Si", 0.5, 0.1667, 0.4895], ["Si", 0.6667, 0.5, 0.4895], ["Si", 0.8333, 0.8333, 0.4895], ["Si", 0.6667, 1.0, 0.4895], ["Si", 0.8333, 0.3333, 0.4895], ["Si", 0.0, 0.6667, 0.4895], ["Si", 0.0, 0.1667, 0.4895], ["C", 0.1667, 0.6667, 0.4757], ["C", 0.3333, 0.0, 0.4757], ["C", 0.1667, 0.1667, 0.4757], ["C", 0.3333, 0.5, 0.4757], ["C", 0.5, 0.8333, 0.4757], ["C", 0.5, 0.3333, 0.4757], ["C", 0.6667, 0.6667, 0.4757], ["C", 0.8333, 0.0, 0.4757], ["C", 0.6667, 0.1667, 0.4757], ["C", 0.8333, 0.5, 0.4757], ["C", 0.0, 0.8333, 0.4757], ["C", 0.0, 0.3333, 0.4757], ["Si", 0.1667, 0.6667, 0.4344], ["Si", 0.3333, 0.0, 0.4344], ["Si", 0.1667, 0.1667, 0.4344], ["Si", 0.3333, 0.5, 0.4344], ["Si", 0.5, 0.8333, 0.4344], ["Si", 0.5, 0.3333, 0.4344], ["Si", 0.6667, 0.6667, 0.4344], ["Si", 0.8333, 0.0, 0.4344], ["Si", 0.6667, 0.1667, 0.4344], ["Si", 0.8333, 0.5, 0.4344], ["Si", 0.0, 0.8333, 0.4344], ["Si", 0.0, 0.3333, 0.4344], ["C", 1.0, 0.5, 0.4207], ["C", 0.1667, 0.8333, 0.4207], ["C", 0.0, 0.0, 0.4207], ["C", 0.1667, 0.3333, 0.4207], ["C", 0.3333, 0.6667, 0.4207], ["C", 0.3333, 0.1667, 0.4207], ["C", 0.5, 0.5, 0.4207], ["C", 0.6667, 0.8333, 0.4207], ["C", 0.5, 1.0, 0.4207], ["C", 0.6667, 0.3333, 0.4207], ["C", 0.8333, 0.6667, 0.4207], ["C", 0.8333, 0.1667, 0.4207], ["Si", 1.0, 0.5, 0.3793], ["Si", 0.1667, 0.8333, 0.3793], ["Si", 0.0, 0.0, 0.3793], ["Si", 0.1667, 0.3333, 0.3793], ["Si", 0.3333, 0.6667, 0.3793], ["Si", 0.3333, 0.1667, 0.3793], ["Si", 0.5, 0.5, 0.3793], ["Si", 0.6667, 0.8333, 0.3793], ["Si", 0.5, 1.0, 0.3793], ["Si", 0.6667, 0.3333, 0.3793], ["Si", 0.8333, 0.6667, 0.3793], ["Si", 0.8333, 0.1667, 0.3793], ["C", 0.1667, 0.6667, 0.3655], ["C", 0.3333, 0.0, 0.3655], ["C", 0.1667, 0.1667, 0.3655], ["C", 0.3333, 0.5, 0.3655], ["C", 0.5, 0.8333, 0.3655], ["C", 0.5, 0.3333, 0.3655], ["C", 0.6667, 0.6667, 0.3655], ["C", 0.8333, 0.0, 0.3655], ["C", 0.6667, 0.1667, 0.3655], ["C", 0.8333, 0.5, 0.3655], ["C", 0.0, 0.8333, 0.3655], ["C", 0.0, 0.3333, 0.3655], ["H", 0.1667, 0.6667, 0.3421], ["H", 0.3333, 0.0, 0.3421], ["H", 0.1667, 0.1667, 0.3421], ["H", 0.3333, 0.5, 0.3421], ["H", 0.5, 0.8333, 0.3421], ["H", 0.5, 0.3333, 0.3421], ["H", 0.6667, 0.6667, 0.3421], ["H", 0.8333, 0.0, 0.3421], ["H", 0.6667, 0.1667, 0.3421], ["H", 0.8333, 0.5, 0.3421], ["H", 0.0, 0.8333, 0.3421], ["H", 0.0, 0.3333, 0.3421], ["Si", 0.0018, 0.5045, 0.9993], ["Si", 0.1674, 0.8376, 0.0005], ["Si", 0.002, 0.0055, 0.0009], ["Si", 0.1678, 0.3383, 0.0005], ["Si", 0.3348, 0.6705, 0.9997], ["Si", 0.3364, 0.1718, 0.9994], ["Si", 0.4999, 0.5043, 0.0004], ["Si", 0.6675, 0.8392, 0.9996], ["Si", 0.5027, 0.0056, 0.9997], ["Si", 0.6677, 0.3364, 0.9997], ["Si", 0.8355, 0.6715, 0.001], ["Si", 0.835, 0.171, 0.0], ["C", 0.1681, 0.6703, 0.0133], ["C", 0.3352, 0.0042, 0.0132], ["C", 0.1697, 0.1716, 0.0137], ["C", 0.3343, 0.5044, 0.0139], ["C", 0.5005, 0.8373, 0.0133], ["C", 0.5019, 0.3377, 0.0134], ["C", 0.6673, 0.6711, 0.0134], ["C", 0.8341, 0.0038, 0.0138], ["C", 0.6681, 0.1704, 0.0136], ["C", 0.8345, 0.503, 0.0134], ["C", 0.0017, 0.8378, 0.0142], ["C", 0.0009, 0.3375, 0.0136], ["Si", 0.1669, 0.6671, 0.055], ["Si", 0.3337, 0.0008, 0.055], ["Si", 0.1674, 0.1676, 0.0551], ["Si", 0.3334, 0.5008, 0.0552], ["Si", 0.5, 0.834, 0.055], ["Si", 0.5003, 0.334, 0.055], ["Si", 0.6667, 0.6675, 0.0551], ["Si", 0.8332, 0.0006, 0.0552], ["Si", 0.6669, 0.1672, 0.0551], ["Si", 0.8335, 0.5002, 0.055], ["Si", 0.0003, 0.8341, 0.0554], ["Si", 0.0, 0.334, 0.0551], ["C", 0.1667, 0.5, 0.0688], ["C", 0.3333, 0.8333, 0.0688], ["C", 0.1667, 1.0, 0.0688], ["C", 0.3333, 0.3333, 0.0688], ["C", 0.5, 0.6667, 0.0688], ["C", 0.5, 0.1667, 0.0688], ["C", 0.6667, 0.5, 0.0688], ["C", 0.8333, 0.8333, 0.0688], ["C", 0.6667, 1.0, 0.0688], ["C", 0.8333, 0.3333, 0.0688], ["C", 0.0, 0.6667, 0.0688], ["C", 0.0, 0.1667, 0.0688], ["Si", 0.1667, 0.5, 0.1102], ["Si", 0.3333, 0.8333, 0.1102], ["Si", 0.1667, 1.0, 0.1102], ["Si", 0.3333, 0.3333, 0.1102], ["Si", 0.5, 0.6667, 0.1102], ["Si", 0.5, 0.1667, 0.1102], ["Si", 0.6667, 0.5, 0.1102], ["Si", 0.8333, 0.8333, 0.1102], ["Si", 0.6667, 1.0, 0.1102], ["Si", 0.8333, 0.3333, 0.1102], ["Si", 0.0, 0.6667, 0.1102], ["Si", 0.0, 0.1667, 0.1102], ["C", 0.1667, 0.6667, 0.124], ["C", 0.3333, 0.0, 0.124], ["C", 0.1667, 0.1667, 0.124], ["C", 0.3333, 0.5, 0.124], ["C", 0.5, 0.8333, 0.124], ["C", 0.5, 0.3333, 0.124], ["C", 0.6667, 0.6667, 0.124], ["C", 0.8333, 0.0, 0.124], ["C", 0.6667, 0.1667, 0.124], ["C", 0.8333, 0.5, 0.124], ["C", 0.0, 0.8333, 0.124], ["C", 0.0, 0.3333, 0.124], ["Si", 0.1667, 0.6667, 0.1653], ["Si", 0.3333, 0.0, 0.1653], ["Si", 0.1667, 0.1667, 0.1653], ["Si", 0.3333, 0.5, 0.1653], ["Si", 0.5, 0.8333, 0.1653], ["Si", 0.5, 0.3333, 0.1653], ["Si", 0.6667, 0.6667, 0.1653], ["Si", 0.8333, 0.0, 0.1653], ["Si", 0.6667, 0.1667, 0.1653], ["Si", 0.8333, 0.5, 0.1653], ["Si", 0.0, 0.8333, 0.1653], ["Si", 0.0, 0.3333, 0.1653], ["C", 1.0, 0.5, 0.1789], ["C", 0.1667, 0.8333, 0.1789], ["C", 0.0, 0.0, 0.1789], ["C", 0.1667, 0.3333, 0.1789], ["C", 0.3333, 0.6667, 0.1789], ["C", 0.3333, 0.1667, 0.1789], ["C", 0.5, 0.5, 0.1789], ["C", 0.6667, 0.8333, 0.1789], ["C", 0.5, 1.0, 0.1789], ["C", 0.6667, 0.3333, 0.1789], ["C", 0.8333, 0.6667, 0.1789], ["C", 0.8333, 0.1667, 0.1789], ["Si", 1.0, 0.5, 0.2204], ["Si", 0.1667, 0.8333, 0.2204], ["Si", 0.0, 0.0, 0.2204], ["Si", 0.1667, 0.3333, 0.2204], ["Si", 0.3333, 0.6667, 0.2204], ["Si", 0.3333, 0.1667, 0.2204], ["Si", 0.5, 0.5, 0.2204], ["Si", 0.6667, 0.8333, 0.2204], ["Si", 0.5, 1.0, 0.2204], ["Si", 0.6667, 0.3333, 0.2204], ["Si", 0.8333, 0.6667, 0.2204], ["Si", 0.8333, 0.1667, 0.2204], ["C", 0.1667, 0.6667, 0.2342], ["C", 0.3333, 0.0, 0.2342], ["C", 0.1667, 0.1667, 0.2342], ["C", 0.3333, 0.5, 0.2342], ["C", 0.5, 0.8333, 0.2342], ["C", 0.5, 0.3333, 0.2342], ["C", 0.6667, 0.6667, 0.2342], ["C", 0.8333, 0.0, 0.2342], ["C", 0.6667, 0.1667, 0.2342], ["C", 0.8333, 0.5, 0.2342], ["C", 0.0, 0.8333, 0.2342], ["C", 0.0, 0.3333, 0.2342], ["H", 0.1667, 0.6667, 0.2576], ["H", 0.3333, 0.0, 0.2576], ["H", 0.1667, 0.1667, 0.2576], ["H", 0.3333, 0.5, 0.2576], ["H", 0.5, 0.8333, 0.2576], ["H", 0.5, 0.3333, 0.2576], ["H", 0.6667, 0.6667, 0.2576], ["H", 0.8333, 0.0, 0.2576], ["H", 0.6667, 0.1667, 0.2576], ["H", 0.8333, 0.5, 0.2576], ["H", 0.0, 0.8333, 0.2576], ["H", 0.0, 0.3333, 0.2576], ["Mg", 0.675, 0.1521, 0.6602], ["O", 0.2705, 0.7872, 0.7095], ["Mg", 0.3897, 0.0277, 0.8271], ["O", 0.0864, 0.1633, 0.7983], ["O", 0.1514, 0.4596, 0.6933], ["O", 0.4061, 0.092, 0.6952], ["Mg", 0.293, 0.203, 0.785], ["Mg", 0.0132, 0.481, 0.8314], ["O", 0.7627, 0.843, 0.7393], ["O", 0.5084, 0.0123, 0.9634], ["O", 0.1656, 0.6703, 0.9081], ["O", 0.6586, 0.4722, 0.6898], ["O", 0.2177, 0.5354, 0.8307], ["O", 0.6902, 0.514, 0.8424], ["O", 0.0783, 0.9512, 0.7438], ["Mg", 0.5697, 0.0853, 0.7736], ["O", 0.66, 0.1687, 0.9124], ["O", 0.3853, 0.3883, 0.8082], ["Mg", 0.985, 0.8188, 0.6537], ["O", 0.6596, 0.5374, 0.7521], ["O", 0.316, 0.0125, 0.9096], ["Mg", 0.7067, 0.6541, 0.7148], ["O", 0.3811, 0.0784, 0.7856], ["O", 0.3375, 0.6917, 0.6371], ["O", 0.1753, 0.1809, 0.9185], ["Y", 0.8219, 0.472, 0.7726], ["O", 0.8408, 0.4971, 0.9128], ["Mg", 0.9992, 0.3451, 0.6618], ["Y", 0.5516, 0.8273, 0.7252], ["Mg", 0.6837, 0.0178, 0.9373], ["O", 0.1093, 0.2238, 0.8584], ["Mg", 0.5042, 0.6788, 0.9368], ["Y", 0.3593, 0.6604, 0.8719], ["O", 0.6593, 0.3179, 0.6359], ["Y", 0.6828, 0.3591, 0.8737], ["Mg", 0.5612, 0.348, 0.731], ["O", 0.0185, 0.6357, 0.8553], ["O", 0.9985, 0.995, 0.6355], ["Mg", 0.9969, 0.4987, 0.8896], ["O", 0.8798, 0.3385, 0.8614], ["O", 0.8409, 0.6781, 0.965], ["O", 0.3098, 0.1577, 0.6346], ["Mg", 0.163, 0.0125, 0.9395], ["Mg", 0.6683, 0.6476, 0.6586], ["O", 0.4102, 0.85, 0.8349], ["O", 0.5121, 0.0192, 0.6346], ["O", 0.0008, 0.8385, 0.9168], ["O", 0.9212, 0.6878, 0.7926], ["O", 0.6685, 0.8111, 0.6349], ["O", 0.3093, 0.32, 0.6842], ["O", 0.0044, 0.5093, 0.9632], ["Mg", 0.6129, 0.8783, 0.823], ["O", 0.7439, 0.0252, 0.8569], ["O", 0.1642, 0.8377, 0.6376], ["O", 0.3418, 0.5207, 0.912], ["O", 0.5347, 0.6582, 0.6944], ["Mg", 0.7587, 0.1895, 0.8304], ["O", 0.0039, 0.0107, 0.9651], ["Mg", 0.4612, 0.5051, 0.7677], ["Y", 0.1851, 0.3147, 0.7235], ["Mg", 0.9145, 0.1793, 0.7827], ["Mg", 0.1701, 0.4991, 0.9372], ["O", 0.6694, 0.2574, 0.7482], ["O", 0.8423, 0.7942, 0.6834], ["Y", 0.3544, 0.8868, 0.6674], ["O", 0.9334, 0.8587, 0.8522], ["O", 0.4374, 0.8853, 0.759], ["Mg", 0.9975, 0.6729, 0.9397], ["Y", 0.8095, 0.9735, 0.6669], ["Y", 0.7598, 0.8469, 0.8799], ["O", 0.7074, 0.0536, 0.797], ["O", 0.5314, 0.6917, 0.7952], ["O", 0.6667, 0.3339, 0.9635], ["O", 0.1567, 0.3364, 0.6361], ["O", 0.0153, 0.1246, 0.6895], ["O", 0.6666, 0.8455, 0.9635], ["O", 0.5627, 0.7072, 0.8541], ["O", 0.4998, 0.4931, 0.6363], ["O", 0.6196, 0.9757, 0.6882], ["O", 0.2967, 0.5496, 0.7517], ["Mg", 0.8506, 0.2972, 0.7245], ["O", 0.1692, 0.3441, 0.9646], ["Mg", 0.8332, 0.3299, 0.9382], ["Y", 0.1163, 0.8438, 0.8782], ["O", 0.9837, 0.4898, 0.6367], ["Mg", 0.5783, 0.0263, 0.8789], ["Mg", 0.9302, 0.196, 0.8817], ["O", 0.5021, 0.3344, 0.9075], ["Mg", 0.0078, 0.1796, 0.9392], ["O", 0.3418, 0.176, 0.9633], ["Mg", 0.5486, 0.5599, 0.826], ["Mg", 0.8142, 0.468, 0.6618], ["Mg", 0.0573, 0.0471, 0.8339], ["Mg", 0.4999, 0.175, 0.9355], ["O", 0.4941, 0.5062, 0.9641], ["Y", 0.3436, 0.5289, 0.6661], ["O", 0.8368, 0.1737, 0.964], ["O", 0.9543, 0.1958, 0.7414], ["Mg", 0.8983, 0.8034, 0.7639], ["O", 0.2332, 0.0388, 0.8485], ["O", 0.164, 0.8394, 0.9642], ["Y", 0.3368, 0.8467, 0.934], ["O", 0.5692, 0.1604, 0.8488], ["Y", 0.4745, 0.2856, 0.6668], ["Y", 0.2923, 0.2161, 0.8807], ["Y", 0.2924, 0.9746, 0.7368], ["Mg", 0.9464, 0.0113, 0.7259], ["Mg", 0.8808, 0.6744, 0.8333], ["O", 0.8276, 0.6433, 0.6354], ["Y", 0.6687, 0.5146, 0.9345], ["Mg", 0.155, 0.1712, 0.6573], ["O", 0.0031, 0.3438, 0.9149], ["O", 0.9675, 0.5034, 0.7395], ["Mg", 0.194, 0.344, 0.8225], ["O", 0.3645, 0.3022, 0.7469], ["O", 0.8493, 0.0221, 0.9141], ["O", 0.8233, 0.3094, 0.6834], ["O", 0.898, 0.3467, 0.8012], ["O", 0.3363, 0.6705, 0.9633], ["Mg", 0.1602, 0.5902, 0.7243], ["Y", 0.337, 0.6957, 0.7913], ["Mg", 0.3285, 0.3489, 0.94], ["O", 0.5079, 0.8484, 0.9061], ["O", 0.6803, 0.7026, 0.917], ["O", 0.8354, 0.1576, 0.6359], ["Mg", 0.8464, 0.8547, 0.9411]]}, "structure_after_r2scan": {"lattice_angstrom": [[9.228, 5.328, 0.0], [-9.228, 5.328, 0.0], [0.0, 0.0, 45.698]], "sites_fractional": [["Si", 0.9958, 0.4961, 0.601], ["Si", 0.1651, 0.8307, 0.6007], ["Si", 0.9965, 0.9961, 0.5989], ["Si", 0.1624, 0.332, 0.5996], ["Si", 0.3323, 0.6704, 0.6008], ["Si", 0.3264, 0.161, 0.599], ["Si", 0.497, 0.4941, 0.5997], ["Si", 0.6641, 0.8261, 0.5994], ["Si", 0.5013, 0.0013, 0.599], ["Si", 0.6634, 0.3268, 0.5995], ["Si", 0.8285, 0.6563, 0.5987], ["Si", 0.8325, 0.1618, 0.5996], ["C", 0.1635, 0.6641, 0.5869], ["C", 0.3309, 0.9964, 0.5861], ["C", 0.1623, 0.1648, 0.5857], ["C", 0.3317, 0.5001, 0.5872], ["C", 0.4997, 0.8326, 0.5863], ["C", 0.4964, 0.3279, 0.5861], ["C", 0.6636, 0.66, 0.5856], ["C", 0.8303, 0.9952, 0.5858], ["C", 0.6677, 0.1646, 0.5855], ["C", 0.83, 0.4934, 0.5855], ["C", 0.9971, 0.8285, 0.5866], ["C", 0.9971, 0.3309, 0.5861], ["Si", 0.166, 0.6662, 0.5452], ["Si", 0.3327, 0.999, 0.5447], ["Si", 0.1657, 0.1665, 0.5445], ["Si", 0.333, 0.5003, 0.5452], ["Si", 0.4999, 0.8331, 0.5448], ["Si", 0.4996, 0.3325, 0.5447], ["Si", 0.666, 0.6652, 0.5445], ["Si", 0.8327, 0.9993, 0.5446], ["Si", 0.6672, 0.1665, 0.5445], ["Si", 0.8328, 0.4985, 0.5445], ["Si", 0.9996, 0.8323, 0.5448], ["Si", 0.9993, 0.333, 0.5448], ["C", 0.1667, 0.5, 0.5309], ["C", 0.3333, 0.8333, 0.5309], ["C", 0.1667, 1.0, 0.5309], ["C", 0.3333, 0.3333, 0.5309], ["C", 0.5, 0.6667, 0.5309], ["C", 0.5, 0.1667, 0.5309], ["C", 0.6667, 0.5, 0.5309], ["C", 0.8333, 0.8333, 0.5309], ["C", 0.6667, 1.0, 0.5309], ["C", 0.8333, 0.3333, 0.5309], ["C", 0.0, 0.6667, 0.5309], ["C", 0.0, 0.1667, 0.5309], ["Si", 0.1667, 0.5, 0.4895], ["Si", 0.3333, 0.8333, 0.4895], ["Si", 0.1667, 1.0, 0.4895], ["Si", 0.3333, 0.3333, 0.4895], ["Si", 0.5, 0.6667, 0.4895], ["Si", 0.5, 0.1667, 0.4895], ["Si", 0.6667, 0.5, 0.4895], ["Si", 0.8333, 0.8333, 0.4895], ["Si", 0.6667, 1.0, 0.4895], ["Si", 0.8333, 0.3333, 0.4895], ["Si", 0.0, 0.6667, 0.4895], ["Si", 0.0, 0.1667, 0.4895], ["C", 0.1667, 0.6667, 0.4757], ["C", 0.3333, 0.0, 0.4757], ["C", 0.1667, 0.1667, 0.4757], ["C", 0.3333, 0.5, 0.4757], ["C", 0.5, 0.8333, 0.4757], ["C", 0.5, 0.3333, 0.4757], ["C", 0.6667, 0.6667, 0.4757], ["C", 0.8333, 0.0, 0.4757], ["C", 0.6667, 0.1667, 0.4757], ["C", 0.8333, 0.5, 0.4757], ["C", 0.0, 0.8333, 0.4757], ["C", 0.0, 0.3333, 0.4757], ["Si", 0.1667, 0.6667, 0.4344], ["Si", 0.3333, 0.0, 0.4344], ["Si", 0.1667, 0.1667, 0.4344], ["Si", 0.3333, 0.5, 0.4344], ["Si", 0.5, 0.8333, 0.4344], ["Si", 0.5, 0.3333, 0.4344], ["Si", 0.6667, 0.6667, 0.4344], ["Si", 0.8333, 0.0, 0.4344], ["Si", 0.6667, 0.1667, 0.4344], ["Si", 0.8333, 0.5, 0.4344], ["Si", 0.0, 0.8333, 0.4344], ["Si", 0.0, 0.3333, 0.4344], ["C", 1.0, 0.5, 0.4207], ["C", 0.1667, 0.8333, 0.4207], ["C", 0.0, 0.0, 0.4207], ["C", 0.1667, 0.3333, 0.4207], ["C", 0.3333, 0.6667, 0.4207], ["C", 0.3333, 0.1667, 0.4207], ["C", 0.5, 0.5, 0.4207], ["C", 0.6667, 0.8333, 0.4207], ["C", 0.5, 1.0, 0.4207], ["C", 0.6667, 0.3333, 0.4207], ["C", 0.8333, 0.6667, 0.4207], ["C", 0.8333, 0.1667, 0.4207], ["Si", 1.0, 0.5, 0.3793], ["Si", 0.1667, 0.8333, 0.3793], ["Si", 0.0, 0.0, 0.3793], ["Si", 0.1667, 0.3333, 0.3793], ["Si", 0.3333, 0.6667, 0.3793], ["Si", 0.3333, 0.1667, 0.3793], ["Si", 0.5, 0.5, 0.3793], ["Si", 0.6667, 0.8333, 0.3793], ["Si", 0.5, 1.0, 0.3793], ["Si", 0.6667, 0.3333, 0.3793], ["Si", 0.8333, 0.6667, 0.3793], ["Si", 0.8333, 0.1667, 0.3793], ["C", 0.1667, 0.6667, 0.3655], ["C", 0.3333, 0.0, 0.3655], ["C", 0.1667, 0.1667, 0.3655], ["C", 0.3333, 0.5, 0.3655], ["C", 0.5, 0.8333, 0.3655], ["C", 0.5, 0.3333, 0.3655], ["C", 0.6667, 0.6667, 0.3655], ["C", 0.8333, 0.0, 0.3655], ["C", 0.6667, 0.1667, 0.3655], ["C", 0.8333, 0.5, 0.3655], ["C", 0.0, 0.8333, 0.3655], ["C", 0.0, 0.3333, 0.3655], ["H", 0.1667, 0.6667, 0.3421], ["H", 0.3333, 0.0, 0.3421], ["H", 0.1667, 0.1667, 0.3421], ["H", 0.3333, 0.5, 0.3421], ["H", 0.5, 0.8333, 0.3421], ["H", 0.5, 0.3333, 0.3421], ["H", 0.6667, 0.6667, 0.3421], ["H", 0.8333, 0.0, 0.3421], ["H", 0.6667, 0.1667, 0.3421], ["H", 0.8333, 0.5, 0.3421], ["H", 0.0, 0.8333, 0.3421], ["H", 0.0, 0.3333, 0.3421], ["Si", 0.0015, 0.5032, 0.9994], ["Si", 0.167, 0.8365, 0.0004], ["Si", 0.0017, 0.0043, 0.0009], ["Si", 0.1677, 0.3372, 0.0005], ["Si", 0.3345, 0.6695, 0.9998], ["Si", 0.3359, 0.1706, 0.9994], ["Si", 0.4995, 0.503, 0.0003], ["Si", 0.6672, 0.8381, 0.9997], ["Si", 0.5025, 0.0045, 0.9998], ["Si", 0.6676, 0.3353, 0.9998], ["Si", 0.8353, 0.6703, 0.0009], ["Si", 0.8349, 0.1699, 0.0002], ["C", 0.1678, 0.6695, 0.0133], ["C", 0.3349, 0.0032, 0.0132], ["C", 0.1693, 0.1705, 0.0137], ["C", 0.3342, 0.5035, 0.0139], ["C", 0.5004, 0.8365, 0.0134], ["C", 0.5016, 0.3367, 0.0134], ["C", 0.6671, 0.6701, 0.0133], ["C", 0.834, 0.0028, 0.0139], ["C", 0.668, 0.1695, 0.0137], ["C", 0.8343, 0.5022, 0.0134], ["C", 0.0014, 0.8367, 0.0142], ["C", 0.0009, 0.3366, 0.0137], ["Si", 0.1668, 0.6669, 0.0549], ["Si", 0.3336, 0.0005, 0.0548], ["Si", 0.1673, 0.1673, 0.055], ["Si", 0.3334, 0.5006, 0.0551], ["Si", 0.4999, 0.8338, 0.0549], ["Si", 0.5002, 0.3338, 0.0549], ["Si", 0.6666, 0.6672, 0.0549], ["Si", 0.8332, 0.0003, 0.0551], ["Si", 0.6668, 0.167, 0.055], ["Si", 0.8334, 0.5, 0.0549], ["Si", 0.0002, 0.8338, 0.0553], ["Si", 1.0, 0.3339, 0.055], ["C", 0.1667, 0.5, 0.0688], ["C", 0.3333, 0.8333, 0.0688], ["C", 0.1667, 1.0, 0.0688], ["C", 0.3333, 0.3333, 0.0688], ["C", 0.5, 0.6667, 0.0688], ["C", 0.5, 0.1667, 0.0688], ["C", 0.6667, 0.5, 0.0688], ["C", 0.8333, 0.8333, 0.0688], ["C", 0.6667, 1.0, 0.0688], ["C", 0.8333, 0.3333, 0.0688], ["C", 0.0, 0.6667, 0.0688], ["C", 0.0, 0.1667, 0.0688], ["Si", 0.1667, 0.5, 0.1102], ["Si", 0.3333, 0.8333, 0.1102], ["Si", 0.1667, 1.0, 0.1102], ["Si", 0.3333, 0.3333, 0.1102], ["Si", 0.5, 0.6667, 0.1102], ["Si", 0.5, 0.1667, 0.1102], ["Si", 0.6667, 0.5, 0.1102], ["Si", 0.8333, 0.8333, 0.1102], ["Si", 0.6667, 1.0, 0.1102], ["Si", 0.8333, 0.3333, 0.1102], ["Si", 0.0, 0.6667, 0.1102], ["Si", 0.0, 0.1667, 0.1102], ["C", 0.1667, 0.6667, 0.124], ["C", 0.3333, 0.0, 0.124], ["C", 0.1667, 0.1667, 0.124], ["C", 0.3333, 0.5, 0.124], ["C", 0.5, 0.8333, 0.124], ["C", 0.5, 0.3333, 0.124], ["C", 0.6667, 0.6667, 0.124], ["C", 0.8333, 0.0, 0.124], ["C", 0.6667, 0.1667, 0.124], ["C", 0.8333, 0.5, 0.124], ["C", 0.0, 0.8333, 0.124], ["C", 0.0, 0.3333, 0.124], ["Si", 0.1667, 0.6667, 0.1653], ["Si", 0.3333, 0.0, 0.1653], ["Si", 0.1667, 0.1667, 0.1653], ["Si", 0.3333, 0.5, 0.1653], ["Si", 0.5, 0.8333, 0.1653], ["Si", 0.5, 0.3333, 0.1653], ["Si", 0.6667, 0.6667, 0.1653], ["Si", 0.8333, 0.0, 0.1653], ["Si", 0.6667, 0.1667, 0.1653], ["Si", 0.8333, 0.5, 0.1653], ["Si", 0.0, 0.8333, 0.1653], ["Si", 0.0, 0.3333, 0.1653], ["C", 1.0, 0.5, 0.1789], ["C", 0.1667, 0.8333, 0.1789], ["C", 0.0, 0.0, 0.1789], ["C", 0.1667, 0.3333, 0.1789], ["C", 0.3333, 0.6667, 0.1789], ["C", 0.3333, 0.1667, 0.1789], ["C", 0.5, 0.5, 0.1789], ["C", 0.6667, 0.8333, 0.1789], ["C", 0.5, 1.0, 0.1789], ["C", 0.6667, 0.3333, 0.1789], ["C", 0.8333, 0.6667, 0.1789], ["C", 0.8333, 0.1667, 0.1789], ["Si", 1.0, 0.5, 0.2204], ["Si", 0.1667, 0.8333, 0.2204], ["Si", 0.0, 0.0, 0.2204], ["Si", 0.1667, 0.3333, 0.2204], ["Si", 0.3333, 0.6667, 0.2204], ["Si", 0.3333, 0.1667, 0.2204], ["Si", 0.5, 0.5, 0.2204], ["Si", 0.6667, 0.8333, 0.2204], ["Si", 0.5, 1.0, 0.2204], ["Si", 0.6667, 0.3333, 0.2204], ["Si", 0.8333, 0.6667, 0.2204], ["Si", 0.8333, 0.1667, 0.2204], ["C", 0.1667, 0.6667, 0.2342], ["C", 0.3333, 0.0, 0.2342], ["C", 0.1667, 0.1667, 0.2342], ["C", 0.3333, 0.5, 0.2342], ["C", 0.5, 0.8333, 0.2342], ["C", 0.5, 0.3333, 0.2342], ["C", 0.6667, 0.6667, 0.2342], ["C", 0.8333, 0.0, 0.2342], ["C", 0.6667, 0.1667, 0.2342], ["C", 0.8333, 0.5, 0.2342], ["C", 0.0, 0.8333, 0.2342], ["C", 0.0, 0.3333, 0.2342], ["H", 0.1667, 0.6667, 0.2576], ["H", 0.3333, 0.0, 0.2576], ["H", 0.1667, 0.1667, 0.2576], ["H", 0.3333, 0.5, 0.2576], ["H", 0.5, 0.8333, 0.2576], ["H", 0.5, 0.3333, 0.2576], ["H", 0.6667, 0.6667, 0.2576], ["H", 0.8333, 0.0, 0.2576], ["H", 0.6667, 0.1667, 0.2576], ["H", 0.8333, 0.5, 0.2576], ["H", 0.0, 0.8333, 0.2576], ["H", 0.0, 0.3333, 0.2576], ["Mg", 0.6752, 0.149, 0.6601], ["O", 0.2842, 0.7813, 0.7095], ["Mg", 0.3949, 0.0204, 0.8268], ["O", 0.097, 0.1615, 0.7979], ["O", 0.1503, 0.4514, 0.6934], ["O", 0.3969, 0.0808, 0.695], ["Mg", 0.3056, 0.205, 0.7848], ["Mg", 0.0209, 0.4735, 0.8322], ["O", 0.7558, 0.838, 0.7375], ["O", 0.5079, 0.0103, 0.9634], ["O", 0.1617, 0.6685, 0.9093], ["O", 0.6578, 0.466, 0.6899], ["O", 0.2257, 0.5293, 0.8313], ["O", 0.6951, 0.507, 0.8424], ["O", 0.0704, 0.9303, 0.7432], ["Mg", 0.5748, 0.0808, 0.7733], ["O", 0.6609, 0.1665, 0.9128], ["O", 0.3952, 0.3882, 0.8078], ["Mg", 0.9838, 0.8164, 0.6529], ["O", 0.6761, 0.5455, 0.7516], ["O", 0.3126, 0.0095, 0.9097], ["Mg", 0.7053, 0.6522, 0.7132], ["O", 0.386, 0.0747, 0.7852], ["O", 0.336, 0.6876, 0.6368], ["O", 0.1746, 0.1786, 0.9184], ["Y", 0.8312, 0.4656, 0.7731], ["O", 0.8406, 0.4937, 0.9126], ["Mg", 0.998, 0.3421, 0.6612], ["Y", 0.5406, 0.8179, 0.724], ["Mg", 0.6847, 0.0163, 0.9378], ["O", 0.1164, 0.2141, 0.8583], ["Mg", 0.5045, 0.6774, 0.9372], ["Y", 0.3679, 0.6595, 0.872], ["O", 0.6588, 0.316, 0.6357], ["Y", 0.686, 0.3529, 0.8741], ["Mg", 0.5741, 0.3528, 0.7307], ["O", 0.0235, 0.629, 0.855], ["O", 0.9966, 0.9929, 0.6352], ["Mg", 0.9987, 0.4943, 0.8901], ["O", 0.8843, 0.3322, 0.8618], ["O", 0.8401, 0.6757, 0.9648], ["O", 0.3096, 0.1557, 0.6345], ["Mg", 0.1612, 0.0096, 0.9397], ["Mg", 0.6662, 0.6454, 0.6576], ["O", 0.4159, 0.8436, 0.8338], ["O", 0.5103, 0.018, 0.6346], ["O", 0.9971, 0.8353, 0.9162], ["O", 0.9213, 0.6796, 0.7924], ["O", 0.669, 0.8107, 0.6347], ["O", 0.3093, 0.3158, 0.6838], ["O", 0.0034, 0.5072, 0.9633], ["Mg", 0.6209, 0.8751, 0.823], ["O", 0.7511, 0.0204, 0.8567], ["O", 0.163, 0.8347, 0.6373], ["O", 0.3423, 0.5219, 0.9123], ["O", 0.5331, 0.6532, 0.6929], ["Mg", 0.7646, 0.1841, 0.8306], ["O", 0.003, 0.0082, 0.9651], ["Mg", 0.4714, 0.5058, 0.7675], ["Y", 0.1897, 0.3092, 0.7232], ["Mg", 0.9224, 0.1758, 0.7828], ["Mg", 0.1704, 0.4986, 0.9377], ["O", 0.6756, 0.2565, 0.7484], ["O", 0.8415, 0.7883, 0.6826], ["Y", 0.3527, 0.8804, 0.6665], ["O", 0.9369, 0.8525, 0.8514], ["O", 0.4381, 0.8793, 0.7596], ["Mg", 0.9979, 0.6711, 0.9397], ["Y", 0.8086, 0.9694, 0.6673], ["Y", 0.7683, 0.8441, 0.8803], ["O", 0.7136, 0.0505, 0.7969], ["O", 0.5424, 0.6896, 0.7952], ["O", 0.6672, 0.3329, 0.9635], ["O", 0.1554, 0.3328, 0.6359], ["O", 0.0172, 0.1169, 0.6899], ["O", 0.6664, 0.844, 0.9636], ["O", 0.5703, 0.7042, 0.8543], ["O", 0.4986, 0.4892, 0.636], ["O", 0.6183, 0.9725, 0.6878], ["O", 0.3083, 0.5498, 0.7511], ["Mg", 0.8571, 0.2945, 0.7242], ["O", 0.1693, 0.3426, 0.9646], ["Mg", 0.8347, 0.3284, 0.9386], ["Y", 0.1149, 0.8353, 0.8783], ["O", 0.9835, 0.4877, 0.6365], ["Mg", 0.5896, 0.0255, 0.8793], ["Mg", 0.9412, 0.1935, 0.882], ["O", 0.5038, 0.3299, 0.9074], ["Mg", 0.008, 0.1772, 0.9398], ["O", 0.341, 0.174, 0.9633], ["Mg", 0.5571, 0.5577, 0.8263], ["Mg", 0.8141, 0.4653, 0.6615], ["Mg", 0.0658, 0.04, 0.8329], ["Mg", 0.5014, 0.1734, 0.9362], ["O", 0.4942, 0.504, 0.9639], ["Y", 0.3408, 0.5224, 0.6653], ["O", 0.837, 0.1721, 0.9642], ["O", 0.9598, 0.1926, 0.7415], ["Mg", 0.8771, 0.776, 0.7623], ["O", 0.2371, 0.0272, 0.8482], ["O", 0.1639, 0.8382, 0.9641], ["Y", 0.3372, 0.8454, 0.9341], ["O", 0.574, 0.1541, 0.8489], ["Y", 0.4732, 0.2789, 0.667], ["Y", 0.2953, 0.2003, 0.8817], ["Y", 0.2898, 0.9642, 0.7369], ["Mg", 0.9465, 0.0037, 0.7266], ["Mg", 0.8853, 0.6672, 0.8331], ["O", 0.826, 0.6406, 0.6349], ["Y", 0.6683, 0.5118, 0.9344], ["Mg", 0.154, 0.1673, 0.6571], ["O", 0.005, 0.3412, 0.9152], ["O", 0.9752, 0.4994, 0.7397], ["Mg", 0.2038, 0.3387, 0.8232], ["O", 0.3759, 0.3043, 0.7466], ["O", 0.8496, 0.0197, 0.9143], ["O", 0.8235, 0.3065, 0.6833], ["O", 0.9072, 0.3428, 0.8015], ["O", 0.3361, 0.6702, 0.9634], ["Mg", 0.1672, 0.5849, 0.7243], ["Y", 0.3461, 0.6911, 0.7918], ["Mg", 0.3273, 0.3476, 0.9398], ["O", 0.5073, 0.8475, 0.9058], ["O", 0.6791, 0.6998, 0.917], ["O", 0.8351, 0.1543, 0.6359], ["Mg", 0.8448, 0.8517, 0.9415]]}, "definitions": "The barrier for holes is the channel's valence edge less the insulator's, and that for electrons is the insulator's conduction edge less the channel's. By our own rule, the glass's valence edge passes over one filled level for every 20 anions, which in oxides usually puts it 0.2 to 0.7 eV under the highest, and with nitrogen can put it further. Its conduction edge passes over up to as many empty levels that are spread over fewer than ten atoms.", "run_times": ["r²SCAN and HSE06 on the channel's crystal (8 atoms): 8 s on 16 vCPUs (Intel Xeon).", "melt, quench and vibrations of the glass with PET-MAD, 6 runs (116 atoms): 1,567 to 2,259 s each on 4 vCPUs (AMD EPYC).", "r²SCAN relaxation of the glass in the DFT code, 6 runs (116 atoms): 139 to 597 s each on 16 vCPUs (AMD EPYC, Intel Xeon).", "levels of the glass in the DFT code, once with HSE06 and twice with dielectric-dependent PBE0, 6 runs (116 atoms): 293 to 658 s each on 16 vCPUs (AMD EPYC, Intel Xeon).", "melt and quench of the insulator on the channel with PET-MAD, 10 runs (294 atoms): 910 to 2,011 s each on 16 vCPUs (AMD EPYC, Intel Xeon).", "r²SCAN relaxation of the stack in the DFT code, 10 runs (390 atoms): 191 to 438 s each on 16 vCPUs (AMD EPYC, Intel Xeon)."]}